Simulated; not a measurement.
{"formula": "CdO", "space_group": "I4/mcm", "property": "pair of antisites", "of": {"defect": "Cd and O on each other's sites", "charge": 0}, "method": {"name": "r²SCAN supercell, relaxed in a fixed cell", "program": "dft", "known_error": "It wasn't checked against measurement; in our tests larger cells changed it by up to 0.52 eV, and may change it by more where the two atoms aren't neighbours or leave their sites."}, "notes": ["Two nearby atoms of unlike elements, from among Cd and O, were exchanged in a supercell of 64 atoms that repeats every 10.8 Å, and all atoms were relaxed in the fixed cell.", "Only the neutral defect was calculated, though in a crystal with a gap a charged one may cost less.", "The remaining notes are on the crystal's structure and ground state.", "The gap of an oxide of Zn, Cd, In or tetravalent Sn in r²SCAN is often half the real one."], "structure": {"cell": {"a": 7.647, "c": 4.698}, "sites": [["Cd", "8h", 0.1504, 0.6504, 0], ["O", "8h", 0.3531, 0.8531, 0]], "relaxed_in": "r²SCAN", "starting_structure": "a calculated one from the Alexandria database"}, "values": {"energy_to_exchange_two_nearby_atoms_eV": 7.33}, "ground_state": {"method": "r²SCAN", "program": "dft", "energy_above_hull_meV_per_atom": 110, "magnetic_order": "none"}, "notes_on_the_results": {"notes": ["The cheapest pair that stays exchanged is Cd–O (3.98 Å), whose exchange takes 7.33 eV.", "The mean distance to the atoms that were nearest to each site goes from 2.29 to 2.72 Å with O on Cd's site (5 O, which end at 1.50 to 3.21 Å) and from 2.29 to 2.92 Å with Cd on O's site (5 Cd, which end at 2.67 to 3.04 Å). Those atoms are each site's nearest before the swap, and needn't be so afterwards. The distances that shorten by 0.4 Å or more, to under 3.6 Å, are 1 Cd–O from 3.18 to 2.24 Å, 1 Cd–Cd from 3.98 to 3.16 Å, 1 O–O from 2.19 to 1.50 Å, 2 Cd–O from 3.29 to 2.39 Å, 2 Cd–Cd from 4.12 to 3.29 Å, 1 Cd–O from 3.19 to 2.53 Å and 6 more, which may include new bonds. In all, 3 O and 3 Cd move by 0.7 to 1.9 Å.", "The crystal's gap in r²SCAN is 0.10 eV, and the swap leaves no level deep in it, and no free electrons or holes.", "One Cd lies 6.7 Å away, about as far as the supercell reaches, yet its bond to one O, which is 5.9 Å from the defect, goes from 2.35 to 2.47 Å. So the distortion may be that of the defect and its copies together, and a lone one's may differ. A learned potential (PET-OMat) gave DFT its first guess, and found no other low minimum by pushing the atoms around this pair, leaving aside any in which it goes back. Cd–O (2.27 Å), Cd–O (2.35 Å) and Cd–O (2.19 Å) don't count, since on relaxing one of the two atoms goes back to its own site. But the exchange of Cd–O (2.19 Å) then leaves another defect, with an atom of O 1.6 Å from the nearest O site. That takes only about 6.1 eV, on the relaxation's k-points and with no further check, so the crystal may disorder more easily than its swap suggests. The relaxation kept any symmetry that the pair has, which may be all that stops its atoms from going back.", "The remaining notes are on the crystal's structure and ground state.", "The crystal lies 110 meV per atom above another structure of this formula, a measured one (COD 9006671) in space group Fm-3m."]}, "run_times": {"this_property": ["The learned potential PET-OMat, relaxations of a supercell with an antisite pair, 2 runs (64 atoms): 25 s (3 defect positions) and 92 s (1 defect position) on 16 vCPUs (AMD EPYC).", "r²SCAN relaxation in a fixed cell, 6 runs (64 atoms, 16 k-points): from 71 s (6 steps) to 3.7 min (12 steps) on 16 vCPUs (Intel Xeon), summing to 16 min.", "r²SCAN single point, 11 runs (64 atoms): from 49 s (36 k-points) to 3.1 min (16 k-points, spin-polarised) on 16 vCPUs, summing to 23 min.", "r²SCAN single point, 2 runs (8 atoms): 21 s (128 k-points) and 44 s (288 k-points) on 4 vCPUs (Intel Xeon).", "Together these used 11 vCPU-hours.", "Its runs, timed or not, include those on the perfect crystal."]}}